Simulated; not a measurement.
{"formula": "B6P", "space_group": "R-3m", "property": "sound speeds, the Debye temperature, and rough estimates of the thermal conductivity", "method": {"name": "Christoffel's equation for sound, starting from the crystal as relaxed in RPBE", "program": "dft", "run_in": "RPBE", "by_quantity": ["Debye temperature, longitudinal speed of sound, transverse speed of sound: RPBE, from the elastic constants"], "in_general": "The elastic constants, from strained cells in the ground state's own method, give the speeds and the Debye temperature. Cahill's model gives the conductivity of a glass, and Slack's formula a rough one for the crystal, with no scattering calculated and the anharmonicity guessed from Poisson's ratio. In our test on 51 measured crystals, with r²SCAN's elastic constants, Slack's was typically off by a factor of 2.6, either way. The ground state's own program gives the stresses. Our own scripts fit the elastic constants to them, and apply the published formulas."}, "values": {"longitudinal_sound_speed_of_a_polycrystal_in_km/s": 13.17, "shear_sound_speed_of_a_polycrystal_in_km/s": 8.58, "Debye_mean_of_the_sound_speeds_in_km/s": 9.4, "highest_sound_speed_in_any_direction_in_km/s": 13.48, "lowest_sound_speed_in_any_direction_in_km/s": 8.36, "acoustic_impedance_of_a_polycrystal_in_MRayl": 33.5, "Debye_temperature_from_the_elastic_constants_in_K": 1349, "least_lattice_thermal_conductivity_at_300_K_by_Cahill's_model_in_W/(m_K)": 1.79, "lattice_thermal_conductivity_at_300_K_by_Slack's_formula_in_W/(m_K)": 120.8}, "structure": {"cell": {"a": 6.026, "c": 11.932}, "sites": [["B", "18h", 0.1046, 0.8954, 0.3827], ["B", "18h", 0.1554, 0.8446, 0.5285], ["P", "6c", 0, 0, 0.0949]], "relaxed_in": "RPBE", "starting_structure": "a calculated one from the Materials Project"}, "notes_on_the_results": {"notes": ["Sound, from the elastic constants by the DFT code's RPBE: in a polycrystal 13.17 km/s lengthwise and 8.58 in shear, from a bulk modulus of 192 GPa, a shear modulus of 187 GPa and a density of 2.54 g/cm³. Its acoustic impedance is 33.5 MRayl.", "The three waves' speeds in km/s are 13.40, 8.80 and 8.48 along a; 12.44, 8.70 and 8.70 along c. Over all directions they range from 8.36 to 13.48.", "Debye temperature: 1349 K, from a mean speed of 9.40 km/s, which is over the single crystal's directions and weights the slowest waves most.", "Cahill's model gives 1.79 W/(m K) at 300 K for the conductivity that its lattice would have as a glass, which is roughly the least that it could have.", "Slack's formula gives 120 W/(m K) at 300 K, for 14 atoms in the primitive cell and a Grüneisen parameter of 1.06, which is only guessed from Poisson's ratio, 0.13. No scattering of phonons was calculated."]}, "run_times": {"this_calculation": ["RPBE relaxation in a fixed cell for the elastic constants, 4 runs (14 atoms, 175 k-points): from 4 s (4 steps) to 14 s (5 steps) on 16 vCPUs, summing to 26 s."]}}